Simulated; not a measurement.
{"formula": "LaTiAlGe2", "space_group": "I-4m2", "property": "electric field gradients and quadrupole couplings", "method": {"name": "r²SCAN", "program": "dft", "known_error": "In our tests on 74 crystals, 83 quadrupole couplings of various elements lay typically 10% from the measured ones, and within 25% four times in five, though small ones can be far off."}, "notes": ["The gradients are for atoms at rest. Vzz is the tensor's principal value of largest size. A coupling is the size of eQVzz/h, for the isotope's tabulated quadrupole moment Q (Stone, IAEA, INDC(NDS)-0833, 2021)."], "caution": "Some of these results are doubtful; see the notes after them.", "structure": {"cell": {"a": 4.112, "c": 12.02}, "sites": [["La", "2a", 0, 0, 0], ["Ti", "2c", 0, 0.5, 0.25], ["Al", "2d", 0, 0.5, 0.75], ["Ge", "4e", 0, 0, 0.3846]], "relaxed_in": "r²SCAN", "starting_structure": "a calculated one from the Alexandria database"}, "values": {"sites": {"La": {"Vzz_1e21_V_per_m2": -3.8, "asymmetry": 0.0, "isotope": "139La", "quadrupole_coupling_size_MHz": 18.9, "highest_NQR_line_MHz": 4.06}, "Ti": {"Vzz_1e21_V_per_m2": -3.12, "asymmetry": 0.0, "isotope": "49Ti", "quadrupole_coupling_size_MHz": 18.6, "highest_NQR_line_MHz": 3.99}, "Al": {"Vzz_1e21_V_per_m2": 1.98, "asymmetry": 0.0, "Vzz_axis": "along c", "isotope": "27Al", "quadrupole_coupling_size_MHz": 7.01, "highest_NQR_line_MHz": 2.1}, "Ge": {"Vzz_1e21_V_per_m2": -12.5, "asymmetry": 0.31, "isotope": "73Ge", "quadrupole_coupling_size_MHz": 59.4, "highest_NQR_line_MHz": 9.82}}}, "ground_state": {"method": "r²SCAN", "program": "dft", "energy_above_hull_meV_per_atom": 85, "magnetic_order": "none"}, "notes_on_the_results": {"notes": ["By Löwdin's projections, Al's p orbital along the axis of Vzz holds 0.66 electrons, and the two across it 0.79 each on average. These counts move charge from anions to cations, so they compare only between sites with like neighbours, and to about 0.03 electron. In our tests an imbalance of under 0.2 electron followed the gradient poorly.", "At La, Ti and Ge, a coarser mesh of k-points may change the gradient by up to a quarter, or by 0.04 × 10²¹ V/m² where it is small."]}, "run_times": {"this_property": ["r²SCAN single point with electric field gradients, 2 runs (5 atoms): 20 s (1,944 k-points) and 40 s (4,000 k-points) on 4 vCPUs (AMD EPYC).", "r²SCAN single point (5 atoms, 864 k-points): 17 s on 4 vCPUs (AMD EPYC).", "Together these used 5.1 vCPU-minutes."]}}